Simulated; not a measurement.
{"step": "SiH3CH3* → SiH2CH3* + H*", "covered_by": "CH3*, 14 in the cell, or 10.3 a nm²", "face": "C54-TiSi₂(111)", "about": "Part of a network of reactions for the thermal atomic layer deposition of TiSi2 on itself. The slab was cut from the crystal at rev-vdW-DF2's lattice (a = 4.805, b = 8.267, c = 8.541 Å), and is 6.9 Å thick, with its lowest 42% of atoms held and Si outermost. In rev-vdW-DF2 it had the lowest surface energy of 26 endings of 9 low-index faces that aren't polar, each in its smallest cell, at chemical potentials midway between those of the film's equilibria with its two neighbouring solids. In rev-vdW-DF2's tests of this slab with Cl, CO and an adatom, a finer k-mesh than the energies' moved an energy of adsorption by up to 0.01 eV (1.1%), a wider cell (where the site was the same) by 0.006 eV (0.5%), and more held layers by 0.04 eV (3.5%), where the percentages are of those energies' mean size. The film is taken to be this form of the crystal, though it may grow in another, or be amorphous.", "method": "Plane-wave PAW DFT in our DFT code. rev-vdW-DF2 made the structures and vibrations, from starts that learned potentials proposed, and r²SCAN+rVV10, optB88-vdW and RPBE are single points on those structures. optB88-vdW is close kin to rev-vdW-DF2, so their agreement shows little. RPBE has no dispersion, so it binds large fragments too weakly, to the slab and to each other. A star marks what is adsorbed. Energies are electronic, with no zero-point energy unless they say so. PET-MAD ran with D3 dispersion. The slab is Ti24Si48, with its lowest 30 atoms held, in a cell of 1.36 nm² by 27.5 Å, with a dipole correction. Its k-mesh is 2×2 shifted for structures and 3×3 for energies, which are extrapolated from a Gaussian smearing of 0.2 eV. Each energy had a search for lower electronic states. rev-vdW-DF2's also tested for a magnet, and the other methods have spin only where it found one. In a bond or a structure the slab's atoms are marked (s) and the layer's (l), and z is from the slab's highest atom under the layer alone. Atoms count as bonded within 1.22 times the sum of their covalent radii plus 0.1 Å, and hollows of different stacking aren't told apart. Wavenumbers are with the slab held still, so by the reduced mass the stretch of a bond to one of its atoms is too low, by up to about half where that atom is much the lighter. The layer is held still too, so the stretch of a heavy atom's bond to one of its light atoms can be several times too low. The layer's copies are spectators, and whatever the equation names is added to them. Every structure has that same count, which stay whole on the slab but are arranged anew, and its energy is taken against the layer alone, as its own search arranged it, which needn't be the lowest way. What is added can squeeze the spectators into the rest of a small cell, which can cost more than on a wide face at this coverage. Only a metal atom that is added, bare or in a complex, may bond to spectators, and not if one of its ligands is their like. Any other bond to one counts as another species, and so as another step. Whether such a layer would form, or last at a process's temperature, isn't tested here. Each reactant and product is at its lowest found, in a cell of its own with the whole layer. But SiH3CH3* was sought by landing the free molecule, so a lower form may lie behind a barrier. A path may pass through such a form, and the values still count from the given one.", "the_layer_alone_in_rev-vdW-DF2": {"copies_by_their_bonds": {"C to 1 Si": 9, "C to 1 Si and 1 Ti; H to 1 Ti": 3, "C to 1 Si and 1 Ti": 1, "C to 1 Si and 2 Ti; H to 1 Ti (×2)": 1}, "it_rebuilds_the_face": "It moves atoms of the slab by up to about 1.6 Å."}, "search": "The learned potential PET-MAD began 18 scans and 40 guesses with the bonds half made, tried tops in 112 further arrangements of the spectators, and refined the lowest. DFT tried 1 of its lowest paths, and a lower one may exist. Moves between sites, of the spectators too, are taken to be faster than the step.", "known_errors": ["Against 15 barriers of small molecules on Ru, Rh, Ir and NiAl, derived from measurements (three are those of functionals that match molecular beams, one of them RPBE), the mean absolute error was 0.41 eV (46% of the mean size) in rev-vdW-DF2, 0.50 (55%) in r²SCAN+rVV10, 0.35 (39%) in optB88-vdW and 0.16 (18%) in RPBE. On average rev-vdW-DF2 put the 7 from the gas 0.56 eV (77%) too low, the 5 splittings on the surface 0.29 eV (31%) too low and the 3 recombinations 0.28 eV (22%) too high. In rev-vdW-DF2, 29 differences between them of over 0.2 eV (0.87 on average) were 58% off, and 86% had the right sign. So rev-vdW-DF2 missed our pass mark (0.2 eV and 25%, with differences under 50% off and 85% right in sign). RPBE met it. Trends between faces are barely tested. No measured case had a halogen, a precursor or a large ligand, or was on Mo or a silicide.", "That check is of clean faces. Among spectators only two values were checked, water's binding among O on Ru and CO's barrier to burning among O on Rh (with 0.44 of a layer, against the measured 0.5), and the mean absolute error was 0.18 eV (20% of the mean size) in rev-vdW-DF2, 0.33 (37%) in r²SCAN+rVV10, 0.18 (21%) in optB88-vdW and 0.27 (30%) in RPBE. These are too few for a pass.", "A lower arrangement may exist. A fragment that is no step's reactant has seldom had such a start.", "Of 161 random states and tops on covered faces, a search twice as long from another seed found one lower by over 0.1 eV for 29 (18%), by 1.12 eV at most, and only a higher one for 25. It found one for 1 of the 2 that had none.", "In 14 random cases with no spin in the narrower cells, VASP's r²SCAN+rVV10 gave the saddles' heights over their two ends within 0.008 eV of this program's on average (1.0% of their mean size), and 0.04 eV at worst."], "outcome": "The top is a saddle that was converged on DFT's forces, with a negative curvature along its mode. DFT relaxations from its two sides gave the structures before and after it. Those could stop at 0.05 eV/Å, so either may be a shelf and no true minimum.", "top_above_the_reactants_eV": {"covered": {"rev-vdW-DF2": 2.26, "r²SCAN+rVV10": 2.31, "optB88-vdW": 2.44, "RPBE": 3.24, "range": "0.98 eV, 38% of their mean size (0.18 eV without RPBE)"}}, "top_above_the_free_molecule_eV": {"covered": {"r²SCAN+rVV10": 2.06, "optB88-vdW": 2.08, "RPBE": 3.39, "signs": "agree"}}, "top_above_the_products_eV": {"covered": {"rev-vdW-DF2": 1.88, "r²SCAN+rVV10": 2.02, "optB88-vdW": 1.99, "RPBE": 2.22, "range": "0.34 eV, 17% of their mean size (0.14 eV without RPBE)"}}, "reaction_energy_eV": {"covered": {"r²SCAN+rVV10": 0.3, "optB88-vdW": 0.45, "RPBE": 1.02, "signs": "agree"}, "clean": {"rev-vdW-DF2": -0.37, "r²SCAN+rVV10": -0.41, "optB88-vdW": -0.31, "RPBE": -0.3}}, "rates": {"about": "By transition-state theory, at kT/h over the highest in free energy of the top and the two sides, with no tunnelling, diffusion or count of equivalent paths. Where two fragments meet, a constant is per site, and is to be multiplied by both coverages. The adsorbate's atoms vibrate harmonically on a rigid slab, with imaginary modes and those under 50 cm⁻¹ raised to that, which understates the entropy of what is loosely bound. They leave out the layer's own vibrations and the entropy of its arrangements.", "°C": [200, 300, 400], "forward": {"rev-vdW-DF2_zero_point_change_to_the_top_eV": -0.02, "rev-vdW-DF2_prefactor_over_the_top_at_300_°C_per_s": "6.3e+10", "log10_rate_constant_per_s": {"rev-vdW-DF2": [-13.1, -9.0, -6.0], "r²SCAN+rVV10": [-13.6, -9.4, -6.4], "optB88-vdW": [-14.9, -10.5, -7.3], "RPBE": [-23.5, -17.6, -13.4], "range": [10.4, 8.6, 7.4], "range_without_RPBE": [1.8, 1.5, 1.3]}}, "backward": {"rev-vdW-DF2_zero_point_change_to_the_top_eV": -0.05, "rev-vdW-DF2_prefactor_over_the_top_at_300_°C_per_s": "9.8e+12", "log10_rate_constant_per_s": {"rev-vdW-DF2": [-6.6, -3.1, -0.7], "r²SCAN+rVV10": [-8.0, -4.3, -1.7], "optB88-vdW": [-7.7, -4.0, -1.5], "RPBE": [-10.2, -6.1, -3.3], "range": [3.6, 3.0, 2.6], "range_without_RPBE": [1.4, 1.2, 1.0]}}, "from_the_gas": {"about": "Of an ideal gas that is trapped at every collision, and then either leaves or takes this step, on 15 sites a nm². It assumes a free way to where the path begins, which may be a ready hole in the layer, so the real chance may be orders of magnitude lower.", "collisions_per_site_and_s_at_10_Pa": [12000.0, 11000.0, 10000.0], "log10_chance_per_collision_if_the_way_in_is_free": {"rev-vdW-DF2": [-25.8, -22.0, -19.2], "r²SCAN+rVV10": [-26.3, -22.4, -19.6], "optB88-vdW": [-26.6, -22.6, -19.8], "RPBE": [-40.5, -34.1, -29.5], "range": [14.7, 12.1, 10.3], "range_without_RPBE": [0.8, 0.6, 0.6]}}}, "in_rev-vdW-DF2": {"apart": {"SiH3CH3*": "it lies clear of the slab", "SiH2CH3*": "Si to 1 Si", "H*": "H to 1 Si and 1 Ti"}, "along_the_path": {"before": {"eV_against_the_top_on_the_structures_mesh": -1.95, "parting_Si5–H8_Å": 1.5, "bonded": "it lies clear of the slab"}, "top": {"eV_against_the_top_on_the_structures_mesh": 0.0, "parting_Si5–H8_Å": 1.74, "bonded": "Si to 1 Si; H to 1 Si"}, "after": {"eV_against_the_top_on_the_structures_mesh": -0.74, "parting_Si5–H8_Å": 3.19, "bonded": "Si to 1 Si; H to 1 Si and 1 Ti"}}, "at_the_top": {"bonds_to_the_slab_Å": {"Si5–Si(s)": [2.51], "H8–Si(s)": [1.67]}, "own_bonds_Å": {"C1–H2": 1.1, "C1–H3": 1.1, "C1–H4": 1.1, "C1–Si5": 1.89, "Si5–H6": 1.48, "Si5–H7": 1.5, "Si5–H8": 1.74}, "bader_charge_e": -0.28, "bader_charges_e": {"C1": -0.69, "H2": 0.0, "H3": 0.01, "H4": 0.01, "Si5": 2.4, "H6": -0.66, "H7": -0.64, "H8": -0.72}, "work_function_eV": {"the_layer_alone": 3.67, "with_it": 3.54}, "wavenumbers_cm-1": "162i 71 90 157 185 233 431 563 590 659 798 837 860 872 918 1236 1400 1403 1455 2066 2264 2937 3008 3019", "to_the_nearest_spectators_Å": ["H6–H(l) 2.07", "H8–H(l) 2.13", "H8–H(l) 2.38"], "structure_Å": "C1 0.00 0.00 3.74; H2 0.85 -0.70 3.75; H3 0.40 1.02 3.79; H4 -0.60 -0.18 4.65; Si5 -1.10 -0.28 2.23; H6 -1.52 -1.70 2.23; H7 -2.31 0.59 2.44; H8 0.27 -0.17 1.17; Si(s) -0.55 0.56 -0.07; H(l) -3.33 -2.68 2.07; H(l) 2.21 0.50 1.75; H(l) 2.22 -1.09 0.16"}}, "notes": ["SiH3CH3* is bound differently on the clean face (Si to 1 Ti; H to 1 Ti), so the two faces' values are of unlike states.", "The clean face's top is no saddle.", "In RPBE the reactant lies above the free molecule at this structure, so barriers and rates from that state mean little there."], "notes_on_the_results": {"doubts": ["SiH3CH3*, with the layer, moves an atom of the slab by about 2.08 Å, so it doesn't simply lie on the face as that was cut.", "SiH2CH3*, with the layer, moves an atom of the slab by about 1.9 Å, so it doesn't simply lie on the face as that was cut.", "H*, with the layer, moves an atom of the slab by about 1.65 Å, so it doesn't simply lie on the face as that was cut.", "The top, with the layer, moves an atom of the slab by about 2.12 Å, so it doesn't simply lie on the face as that was cut.", "The top is taken against the reactant's rearranged layer too."]}, "run_times": ["a search for a fragment's layers with the learned potential PET-MAD (168 atoms): 6,295 s on 16 vCPUs (AMD EPYC).", "anneals by molecular dynamics, and relaxations with a learned potential, and not DFT (128 atoms): 128 s on one shared H100.", "relaxations with a learned potential, and not DFT (128 atoms): 2 s on one shared H100.", "rev-vdW-DF2 relaxation of a slab in our DFT code, 5 runs (128 atoms): 101 to 327 s each on 16 vCPUs (AMD EPYC, Intel Xeon).", "rev-vdW-DF2 single point on a slab in our DFT code, with a search for lower electronic states, 6 runs (128 to 136 atoms): 20 to 521 s each on 16 vCPUs (AMD EPYC, Intel Xeon).", "a search for a fragment's poses with the learned potential PET-MAD (80 atoms): 201 s on 16 vCPUs (AMD EPYC).", "a search for a step's saddles with the learned potential PET-MAD, 2 runs (80 to 136 atoms): 864 to 3,181 s each on 16 vCPUs (AMD EPYC).", "a search for a fragment's poses among spectators with the learned potential PET-MAD (136 atoms): 1,572 s on 16 vCPUs (AMD EPYC).", "rev-vdW-DF2 search for a saddle and its ends in our DFT code, with the learned potential PET-MAD choosing the steps (136 atoms): 696 s on 16 vCPUs (AMD EPYC).", "r²SCAN+rVV10 single point on a slab in our DFT code, with a search for lower electronic states, 3 runs (128 to 136 atoms): 195 to 388 s each on 16 vCPUs (AMD EPYC, Intel Xeon).", "optB88-vdW single point on a slab in our DFT code, with a search for lower electronic states, 3 runs (128 to 136 atoms): 47 to 56 s each on 16 vCPUs (AMD EPYC).", "RPBE single point on a slab in our DFT code, with a search for lower electronic states, 3 runs (128 to 136 atoms): 33 to 42 s each on 16 vCPUs (AMD EPYC).", "rev-vdW-DF2 force constants of an adsorbate by finite differences in our DFT code, 2 runs (136 atoms): 327 to 522 s each on 16 vCPUs (AMD EPYC, Intel Xeon)."]}